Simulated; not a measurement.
{"formula": "NaTaTeO6", "space_group": "P-31c", "property": "spin–orbit splittings at the band edges", "method": {"name": "r²SCAN with spin–orbit coupling", "program": "dft", "known_error": "In our tests on 11 semiconductors with no atom heavier than tellurium, r²SCAN's split-off energies were typically 5% under the measured ones (in Carrier and Wei, arXiv:cond-mat/0403409), while its gaps are usually too narrow, and its spin splittings have had only one test against measurement (Sakano et al., arXiv:1205.3005)."}, "notes": ["The bands, and so the gap, were made self-consistent with spin–orbit coupling, with no atom moved.", "The crystal has an inversion, which with time reversal keeps every level twofold, so no band's spins are split.", "Coordinates of k are in the reciprocal axes of the conventional cell.", "The remaining notes are on the crystal's structure and ground state.", "In a wide-gap oxide of Ti, V, Nb, Ta, Mo or W, the gap in r²SCAN is typically 0 to 15% below the measured edge of absorption, by our tests."], "values": {"r²SCAN_gap_without_the_coupling_eV": 3.11, "r²SCAN_gap_with_the_coupling_eV": 3.11, "valence_top_at": "near k = (0.42, 0, 0)", "conduction_bottom_at": "Γ", "valence_spin_splitting_meV": 0, "valence_spin_splitting_coefficient_α_eV_Å": 0, "conduction_spin_splitting_meV": 0, "conduction_spin_splitting_coefficient_α_eV_Å": 0}, "structure": {"cell": {"a": 5.265, "c": 10.133}, "sites": [["Na", "2b", 0, 0, 0], ["Ta", "2c", "1/3", "2/3", 0.25], ["Te", "2d", "2/3", "1/3", 0.25], ["O", "12i", 0.0093, 0.3847, 0.6442]], "relaxed_in": "r²SCAN", "starting_structure": "a calculated one from the Alexandria database"}, "ground_state": {"method": "r²SCAN", "program": "dft", "energy_above_hull_meV_per_atom": 34, "magnetic_order": "none"}, "notes_on_the_results": {"notes": ["Without the coupling, neither edge is a threefold level that lies clear of the other bands, so no split-off energy is given.", "The remaining notes are on the crystal's structure and ground state.", "The crystal lies 34 meV per atom above another structure of this formula, one from our own calculations in space group P2_1."]}, "run_times": {"this_property": ["r²SCAN+SOC single point with band energies (18 atoms, 48 k-points, with a search for the band edges over many further k-points): 7 s on 16 vCPUs (AMD EPYC)."]}}